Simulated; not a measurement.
{"material": "amorphous SiO₂/largely crystalline HfO₂ with an oxide layer of 50% Eu and 50% Rb", "family": "dipole layers between amorphous silica and largely crystalline hafnia", "design": {"dopant": "Eu", "codopant": "Rb", "share": 50}, "added_cations_1e14_per_cm2": {"Eu": 3.63, "Rb": 3.63}, "method": "Learned potentials made this structure. NEP89 quenched the two films, and PET-MAD relaxed them, and then, with every mass set to 25 u, melted the middle of the stack at 5000 K, held it at 3200 K for 4.5 ps, cooled it to 1400 K in 9 ps and then to 100 K, and relaxed it. r²SCAN in VASP at 420 eV (PAW, Γ point, dipole correction) then relaxed it for up to 12 steps, towards 0.12 eV/Å. Atoms tagged 0 stayed where the potentials put them, and those tagged 2 moved as one body. A threshold shift is the vacuum step of a blank, which is the same stack with a layer of HfO₂, less this stack's. The learned potential is poor for open 4f shells, so it melted Y in place of Eu, and only the DFT relaxation tells the two apart. There Eu is trivalent, with its 4f electrons held in the core, so their levels are left out of the gap. Our DFT code has no PAW file of Eu, Gd or Yb with 4f in the core, so VASP calculated these cells. The undoped ones are our DFT code's.", "check_against_measurements": "This method missed its check: for six elements, differences between mean shifts were 0.32 V off, where 0.25 was allowed and predicting no change gives 0.44. That supports a large change's direction, and not its size. The other quantities are unchecked. No measured shift was compared for Eu. No measured shift was compared for Rb.", "limits": "There is no silicon channel, gate metal or fixed charge, and the layer was put at the interface by hand. The potentials have no explicit long-range electrostatics. PET-MAD's energies favour large dipoles more than r²SCAN's do, so it probably exaggerates differences between layers. The slab's free faces can set its gap. The melt's height is fixed by an assumed volume for each oxide, which the added thickness mostly repeats.", "note": "This is one small glass. Its step scatters from glass to glass by 0.6 to 1.2 V, depending on the layer, so only the mean of many is a prediction. A state's shares are of its weight inside VASP's PAW spheres, and another division would give other shares.", "zero_of_the_shifts": "The blank only adds HfO₂ to HfO₂, which should shift nothing, yet its vacuum step lies 0.26 ± 0.05 V from that of the stack with no layer, for an unknown cause. So the zero of these shifts is unsure by about that much, and those from the blank were mostly more negative than the measured ones.", "threshold_shift_of_all_cells_V": {"mean": -1.35, "standard_error": 0.097, "cells": 124, "mean_from_the_stack_with_no_layer": -1.085}, "r2SCAN": {"vacuum_step_hafnia_less_silica_eV": 1.502, "slab_gap_eV": 1.913, "highest_filled_state_shares": {"Si": 0.0, "O": 0.91, "Hf": 0.07, "Rb": 0.0, "Eu": 0.01}, "lowest_empty_state_shares": {"Si": 0.37, "O": 0.62, "Hf": 0.0, "Rb": 0.01, "Eu": 0.0}, "threshold_shift_V": -2.975, "largest_force_left_eV_per_angstrom": 0.087, "dopants": {"Eu": {"effective_coordination_number": 5.3, "oxygen_bond_angstrom": 2.282, "share_of_its_oxygens_on_Si": 0.39, "share_of_its_oxygens_on_Hf": 0.72}, "Rb": {"effective_coordination_number": 6.84, "oxygen_bond_angstrom": 3.026, "share_of_its_oxygens_on_Si": 0.55, "share_of_its_oxygens_on_Hf": 0.48}}, "Si_O_Si_bridges": 43, "oxygens_on_one_Si": 9, "O_O_bonds": 0}, "structure_from_the_learned_potentials": {"cell_angstrom": [10.5, 10.5, 29.0], "elements": "Si Si O O O O O Si O O Si O O O Si O O O Si O O Si Si O O O O Si O O O O Si O Si O Si O Si O O O O O Si O Si Si Si O O Si Si O O O O O O Si O O O O O Si O Si Si O Si O O O O Hf O Hf Hf Hf O O O O O O Hf Hf Hf O O O Hf Hf Hf O O O O O Hf O O O O Hf Hf O O Hf O Hf O O O Hf Hf O O O Hf Hf O O Hf O Hf Hf O Hf O Hf O O O O O O O O O O O O O Rb O Eu O Eu Rb O O O O Eu O Eu Rb Rb", "tags": "0001110101000000110010010001101100011110110111111000000001011011000101102221221221121121121221121121222211112222121212121211112221221111111122221111111111111111", "positions_angstrom": [[7.484, 8.54, 5.992], [7.099, 0.85, 5.981], [1.597, 6.34, 5.65], [5.15, 0.74, 11.98], [5.667, 4.546, 12.006], [9.869, 1.947, 11.001], [4.735, 9.194, 8.659], [3.113, 8.493, 11.701], [6.748, 2.186, 5.114], [10.079, 4.419, 9.681], [2.865, 2.581, 6.117], [6.34, 3.605, 7.225], [8.898, 7.745, 6.039], [1.711, 3.65, 5.68], [1.023, 4.974, 6.291], [5.766, 0.5, 6.88], [3.715, 4.463, 13.805], [8.97, 4.431, 13.977], [5.43, 6.338, 5.756], [4.28, 2.982, 5.477], [6.284, 2.535, 10.463], [6.027, 9.98, 8.131], [9.657, 0.68, 7.811], [1.56, 4.665, 12.37], [5.428, 6.012, 7.371], [2.886, 7.628, 7.607], [1.308, 4.886, 7.893], [2.409, 3.597, 13.342], [1.021, 6.352, 10.364], [9.919, 5.189, 6.1], [6.476, 0.197, 9.539], [10.082, 6.49, 12.703], [6.574, 5.019, 8.007], [10.076, 2.051, 8.605], [5.82, 3.424, 5.684], [1.716, 2.759, 9.974], [5.464, 1.141, 10.452], [2.865, 2.167, 12.632], [1.028, 6.186, 12.015], [6.456, 7.503, 5.326], [4.012, 1.311, 9.742], [7.414, 6.589, 13.257], [7.07, 8.876, 7.54], [2.008, 7.448, 12.404], [5.584, 4.019, 10.55], [6.5, 4.972, 9.589], [8.829, 6.018, 13.762], [3.79, 0.81, 12.964], [9.196, 0.504, 10.659], [3.097, 2.569, 7.716], [2.08, 8.963, 5.52], [1.762, 10.338, 6.351], [2.645, 7.499, 6.002], [8.332, 1.097, 7.0], [2.472, 10.2, 7.795], [7.482, 9.965, 5.18], [10.321, 6.966, 8.05], [2.707, 8.744, 10.098], [4.007, 6.961, 5.313], [0.442, 5.7, 9.025], [4.544, 7.809, 11.926], [2.395, 1.121, 5.596], [9.399, 10.292, 9.197], [4.101, 3.901, 9.844], [0.201, 0.15, 6.68], [9.241, 6.435, 6.929], [7.943, 5.784, 7.62], [0.119, 2.892, 9.835], [3.154, 8.936, 8.528], [8.447, 10.278, 11.77], [3.197, 2.66, 9.312], [5.884, 4.93, 5.028], [5.605, 4.201, 21.956], [5.608, 7.701, 21.949], [8.133, 0.708, 22.15], [6.241, 7.679, 19.713], [8.13, 7.706, 22.147], [4.349, 0.701, 23.533], [2.98, 9.672, 18.711], [9.599, 4.204, 23.545], [2.879, 7.698, 22.14], [9.424, 5.542, 20.183], [1.508, 5.993, 20.023], [0.358, 0.714, 21.952], [8.616, 9.101, 16.453], [6.678, 5.784, 20.291], [4.35, 4.199, 23.538], [4.554, 0.887, 16.526], [10.144, 0.756, 19.936], [5.639, 2.453, 23.913], [10.399, 7.232, 17.985], [0.354, 4.201, 21.962], [9.599, 7.704, 23.534], [1.73, 6.289, 17.938], [0.494, 4.081, 19.883], [3.199, 2.447, 23.968], [6.39, 7.157, 17.6], [1.493, 2.415, 20.314], [0.39, 9.456, 23.896], [1.788, 9.546, 20.232], [1.767, 9.452, 22.429], [0.357, 7.7, 21.951], [2.883, 0.704, 22.142], [3.2, 9.449, 23.954], [8.378, 4.939, 17.612], [6.348, 0.862, 19.47], [8.422, 7.315, 17.138], [2.639, 0.308, 16.985], [8.449, 5.959, 23.966], [9.602, 0.705, 23.536], [5.61, 0.711, 21.954], [1.763, 2.451, 22.442], [1.012, 4.14, 17.91], [5.638, 9.452, 23.9], [9.399, 2.914, 19.718], [7.015, 5.954, 22.438], [7.958, 4.374, 19.48], [8.13, 4.204, 22.159], [8.202, 7.696, 19.142], [3.2, 5.954, 23.964], [10.008, 7.572, 19.993], [7.018, 9.456, 22.437], [6.425, 1.218, 17.334], [4.517, 6.36, 15.311], [4.549, 7.557, 16.947], [6.754, 2.69, 20.18], [4.348, 7.699, 23.528], [1.762, 5.948, 22.441], [8.452, 9.455, 23.965], [3.257, 4.692, 15.817], [0.389, 5.956, 23.912], [7.015, 2.455, 22.444], [8.297, 0.684, 19.09], [0.247, 0.628, 18.087], [6.639, 9.528, 20.339], [3.648, 2.873, 16.633], [9.653, 9.426, 20.405], [2.964, 9.938, 12.526], [4.432, 8.216, 19.039], [4.401, 0.631, 18.851], [8.451, 2.454, 23.972], [5.638, 5.953, 23.905], [0.391, 2.451, 23.915], [2.879, 4.2, 22.156], [1.671, 3.352, 14.778], [4.149, 3.734, 19.619], [2.502, 8.083, 17.429], [8.653, 0.661, 17.015], [4.843, 9.396, 16.392], [9.946, 4.427, 15.968], [0.873, 8.556, 15.108], [4.33, 0.922, 14.462], [9.819, 2.26, 16.061], [3.638, 5.643, 17.638], [1.518, 5.734, 15.967], [1.392, 2.055, 16.868], [9.164, 6.57, 15.295], [5.252, 6.218, 13.258], [7.473, 2.297, 13.302], [7.396, 7.839, 10.75]]}, "structure_after_r2SCAN": {"cell_angstrom": [10.5, 10.5, 29.0], "elements": "Si Si O O O O O Si O O Si O O O Si O O O Si O O Si Si O O O O Si O O O O Si O Si O Si O Si O O O O O Si O Si Si Si O O Si Si O O O O O O Si O O O O O Si O Si Si O Si O O O O Hf O Hf Hf Hf O O O O O O Hf Hf Hf O O O Hf Hf Hf O O O O O Hf O O O O Hf Hf O O Hf O Hf O O O Hf Hf O O O Hf Hf O O Hf O Hf Hf O Hf O Hf O O O O O O O O O O O O O Rb O Eu O Eu Rb O O O O Eu O Eu Rb Rb", "tags": "0001110101000000110010010001101100011110110111111000000001011011000101102221221221121121121221121121222211112222121212121211112221221111111122221111111111111111", "positions_angstrom": [[7.484, 8.54, 5.992], [7.099, 0.85, 5.981], [1.597, 6.34, 5.65], [5.199, 0.74, 11.929], [5.764, 4.442, 12.025], [9.94, 1.93, 11.002], [4.735, 9.194, 8.659], [3.15, 8.529, 11.645], [6.748, 2.186, 5.114], [10.1, 4.423, 9.683], [2.865, 2.581, 6.117], [6.34, 3.605, 7.225], [8.898, 7.745, 6.039], [1.711, 3.65, 5.68], [1.023, 4.974, 6.291], [5.766, 0.5, 6.88], [3.751, 4.47, 13.698], [8.999, 4.437, 13.742], [5.43, 6.338, 5.756], [4.28, 2.982, 5.477], [6.349, 2.518, 10.359], [6.027, 9.98, 8.131], [9.657, 0.68, 7.811], [1.608, 4.669, 12.266], [5.428, 6.012, 7.371], [2.886, 7.628, 7.607], [1.308, 4.886, 7.893], [2.454, 3.603, 13.25], [1.106, 6.37, 10.307], [9.919, 5.189, 6.1], [6.512, 0.175, 9.516], [10.142, 6.533, 12.573], [6.574, 5.019, 8.007], [10.076, 2.051, 8.605], [5.82, 3.424, 5.684], [1.74, 2.759, 9.932], [5.512, 1.138, 10.415], [2.916, 2.185, 12.504], [1.101, 6.2, 11.961], [6.456, 7.503, 5.326], [4.06, 1.298, 9.691], [7.483, 6.626, 13.053], [7.07, 8.876, 7.54], [2.103, 7.443, 12.355], [5.644, 3.985, 10.552], [6.506, 4.986, 9.584], [8.873, 6.03, 13.596], [3.825, 0.837, 12.893], [9.291, 0.479, 10.692], [3.097, 2.569, 7.716], [2.08, 8.963, 5.52], [1.762, 10.338, 6.351], [2.645, 7.499, 6.002], [8.332, 1.097, 7.0], [2.472, 10.2, 7.795], [7.482, 9.965, 5.18], [10.321, 6.966, 8.05], [2.662, 8.774, 10.065], [4.007, 6.961, 5.313], [0.457, 5.703, 9.027], [4.607, 7.885, 11.757], [2.395, 1.121, 5.596], [9.435, 10.294, 9.201], [4.148, 3.882, 9.851], [0.201, 0.15, 6.68], [9.241, 6.435, 6.929], [7.943, 5.784, 7.62], [0.143, 2.892, 9.836], [3.154, 8.936, 8.528], [8.564, 10.232, 11.8], [3.233, 2.652, 9.317], [5.884, 4.93, 5.028], [5.621, 4.205, 21.757], [5.623, 7.706, 21.75], [8.148, 0.712, 21.951], [6.29, 7.677, 19.552], [8.145, 7.71, 21.948], [4.364, 0.705, 23.334], [3.022, 9.632, 18.571], [9.614, 4.208, 23.346], [2.894, 7.702, 21.941], [9.444, 5.537, 19.982], [1.52, 6.003, 19.847], [0.374, 0.718, 21.753], [8.612, 9.016, 16.235], [6.716, 5.786, 20.104], [4.366, 4.203, 23.34], [4.579, 0.862, 16.444], [10.129, 0.757, 19.776], [5.654, 2.457, 23.714], [10.419, 7.206, 17.806], [0.37, 4.205, 21.763], [9.614, 7.708, 23.335], [1.751, 6.296, 17.791], [0.506, 4.096, 19.718], [3.215, 2.451, 23.769], [6.421, 7.168, 17.444], [1.503, 2.423, 20.102], [0.406, 9.46, 23.697], [1.823, 9.514, 20.058], [1.782, 9.456, 22.23], [0.372, 7.704, 21.753], [2.898, 0.708, 21.944], [3.215, 9.453, 23.755], [8.371, 4.952, 17.444], [6.368, 0.856, 19.345], [8.434, 7.263, 16.998], [2.672, 0.274, 16.868], [8.464, 5.963, 23.768], [9.618, 0.709, 23.338], [5.625, 0.715, 21.755], [1.778, 2.455, 22.243], [1.058, 4.189, 17.751], [5.654, 9.456, 23.702], [9.43, 2.926, 19.477], [7.03, 5.958, 22.24], [7.974, 4.366, 19.321], [8.146, 4.209, 21.96], [8.233, 7.708, 18.971], [3.216, 5.958, 23.766], [10.027, 7.574, 19.828], [7.033, 9.46, 22.238], [6.435, 1.22, 17.196], [4.601, 6.314, 15.224], [4.584, 7.563, 16.825], [6.782, 2.697, 19.999], [4.363, 7.703, 23.33], [1.778, 5.953, 22.242], [8.467, 9.459, 23.766], [3.322, 4.692, 15.725], [0.405, 5.96, 23.714], [7.03, 2.459, 22.245], [8.291, 0.687, 18.956], [0.228, 0.568, 17.93], [6.655, 9.522, 20.159], [3.728, 2.859, 16.487], [9.688, 9.426, 20.221], [2.987, 9.972, 12.448], [4.482, 8.212, 18.868], [4.442, 0.595, 18.675], [8.466, 2.458, 23.774], [5.654, 5.957, 23.706], [0.406, 2.455, 23.717], [2.895, 4.204, 21.957], [1.698, 3.347, 14.66], [4.181, 3.733, 19.456], [2.541, 8.076, 17.282], [8.644, 0.601, 16.831], [4.863, 9.378, 16.203], [10.0, 4.43, 15.806], [0.845, 8.646, 15.091], [4.366, 0.963, 14.374], [9.822, 2.222, 15.843], [3.663, 5.649, 17.51], [1.602, 5.757, 15.804], [1.41, 2.047, 16.776], [9.18, 6.553, 15.126], [5.295, 6.26, 13.159], [7.458, 2.272, 13.454], [7.478, 7.9, 10.692]]}, "run_times": ["melt and quench of 2 cells with the learned potential PET-MAD, 64 runs (160 atoms): 1,997 to 6,272 s each on 4 vCPUs (AMD EPYC, Intel Xeon).", "r²SCAN relaxation in VASP, 124 runs (160 atoms): 859 to 5,820 s each on 16 vCPUs (AMD EPYC, Intel Xeon).", "HSE06 single point in VASP, 4 runs (160 atoms): 1,174 to 1,704 s each on 16 vCPUs (AMD EPYC).", "r²SCAN relaxation in VASP, with no result as it passed its time limit: 24,004 s on 16 vCPUs (AMD EPYC)."]}